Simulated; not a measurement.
{"formula": "La3ZnAl3Ge2", "space_group": "P-62m", "property": "Bader charges", "method": {"name": "r²SCAN, with Bader's analysis of the density", "program": "our DFT code", "known_error": "In our tests on over 100 crystals, our DFT code's and VASP's mean charges of an element differed by 0.01 e in the median, and by about 0.3 e at most, in perchlorates, where our DFT code's match a calculation with all the electrons."}, "notes": ["A Bader charge is not an oxidation state: in a salt it's usually smaller, and in an alloy it also counts how the atoms share the space.", "Our own script averages the atoms' charges, and gives any maximum of the density on a bond between two like atoms of a non-metal or metalloid to those atoms.", "Electrons between the atoms, as in an electride, count as an atom's unless the density has a maximum there."], "structure": {"cell": {"a": 7.392, "c": 4.375}, "sites": [["La", "3f", 0.4027, 0, 0], ["Zn", "1a", 0, 0, 0], ["Al", "3g", 0.7724, 0, 0.5], ["Ge", "2d", "1/3", "2/3", 0.5]], "relaxed_in": "r²SCAN", "starting_structure": "a calculated one from the Alexandria database"}, "values": {"mean_charges_e": {"La": 1.32, "Zn": -1.01, "Al": 0.11, "Ge": -1.63}, "mean_basin_volumes_Å3": {"La": 23.1, "Zn": 21.2, "Al": 19.5, "Ge": 29.0}}, "ground_state": {"method": "r²SCAN", "program": "our DFT code", "energy_above_hull_meV_per_atom": 71, "magnetic_order": "none"}, "run_times": {"this_property": ["Our DFT code, r²SCAN single point with Bader charges (9 atoms, 539 k-points): 53 s on 4 vCPUs (Intel Xeon)."]}}